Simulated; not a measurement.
{"formula": "Cu4Au2Ga", "space_group": "Cmmm", "property": "plasma frequency and Fermi velocity", "method": {"name": "r²SCAN", "program": "The DFT code and BoltzTraP2 26.3.1", "known_error": "In our tests on 28 metals, its plasma frequencies missed the measured ones by 13% in the median and were mostly too high, most of all in the magnets Fe and FeSn, at 1.7 and 2.6 times the measured."}, "notes": ["BoltzTraP2 interpolated the bands from 2299 irreducible k-points. The sums over the Fermi surface are at 300 K, without spin–orbit coupling. The plasma frequency is Drude's, unscreened. All electrons are taken to have one mean free path λ, which isn't calculated. Correlations that make electrons heavier are left out."], "values": {"plasma_frequency_eV": 6.29, "rms_fermi_velocity_1e5_m_per_s": 7.87, "resistivity_times_mean_free_path_1e-16_ohm_m2": 10.5, "lowest_plasma_frequency_eV": 5.49, "highest_plasma_frequency_eV": 7.0, "resistivity_times_mean_free_path_along_best_axis_1e-16_ohm_m2": 8.96, "resistivity_times_mean_free_path_along_worst_axis_1e-16_ohm_m2": 13.4}, "structure": {"cell": {"a": 6.957, "b": 7.988, "c": 3.605}, "sites": [["Cu", "4e", 0.25, 0.25, 0], ["Cu", "4j", 0, 0.2247, 0.5], ["Au", "4h", 0.297, 0, 0.5], ["Ga", "2a", 0, 0, 0]], "relaxed_in": "r²SCAN", "starting_structure": "a calculated one from the Alexandria database"}, "ground_state": {"method": "r²SCAN", "program": "dft", "energy_above_hull_meV_per_atom": 70, "magnetic_order": "none"}, "notes_on_the_results": {"notes": ["The plasma frequency is 7.00 eV along b, 6.28 along c and 5.49 along a, with a root mean square of 6.29. On their own k-mesh, these sums have 0.35 states per eV and atom at the Fermi level.", "The resistivity times λ is 8.96 × 10⁻¹⁶ Ω m² along b, 10.2 along c and 13.4 along a, with a harmonic mean of 10.5."]}, "run_times": {"this_property": ["r²SCAN single point with band energies (7 atoms, 432 k-points, bands at 138 k-points): 18 s on 4 vCPUs (AMD EPYC).", "r²SCAN single point with band energies, 7 runs (7 atoms, 432 k-points): from 8 s (bands at 336 k-points) to 18 s (bands at 1,150 k-points) on 16 vCPUs (AMD EPYC), summing to 87 s.", "BoltzTraP2, band interpolation and Boltzmann transport, 4 runs (7 atoms, 5 bands): from 13 s (869 irreducible k-points) to 33 s (2,299 irreducible k-points) on 4 vCPUs (Intel Xeon), summing to 75 s.", "Together these used 29 vCPU-minutes."]}}